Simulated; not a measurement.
{"formula": "EuPdSn", "space_group": "Pnma", "property": "magnetic moments under pressure", "method": {"name": "r²SCAN, from cells of slightly less and more volume with the shape and atoms relaxed, at 0 K", "program": "dft", "known_error": "In our tests of r²SCAN on three strongly magnetic metals, the net moment's fall with pressure was within 12% of the measured one in two of them, but three times too small in YFe₂, and in 29 crystals whose d ln m/d ln V was 1 or more, another meta-GGA found no magnetic order in half, and typically differed by a factor of two in the rest."}, "notes": ["The values leave out spin–orbit coupling.", "The remaining notes are on the crystal's structure and ground state.", "r²SCAN puts Eu's filled 4f levels too high, which narrows the gap of a compound of divalent Eu or closes it, and its volume can be 5% too small.", "r²SCAN can choose the wrong magnetic order in a metal."], "caution": "The crystal's structure or ground state is in some doubt; see the notes after the results.", "values": {"log_moment_slope_with_log_volume": 0.03, "hydrostatic_bulk_modulus_GPa": 72.7}, "structure": {"cell": {"a": 7.544, "b": 4.735, "c": 7.957}, "sites": [["Eu", "4c", 0.0214, 0.25, 0.188], ["Pd", "4c", 0.2976, 0.25, 0.9017], ["Sn", "4c", 0.17, 0.25, 0.5787]], "relaxed_in": "r²SCAN", "starting_structure": "a calculated one from the Materials Project"}, "ground_state": {"method": "r²SCAN", "program": "dft", "energy_above_hull_meV_per_atom": 0, "magnetic_order": "antiferromagnetic"}, "notes_on_the_results": {"notes": ["With 2% less and more volume (steps of 0.02 in ln V), and the shape and atoms relaxed, in the same magnetic order, the pressure changes by +1.53 and −1.38 GPa, which is a bulk modulus of 72.7 GPa. Each 1% of volume changes a by 0.44%, b by 0.30% and c by 0.26%.", "The integral of the spin density's size, which is 2.38 μB per atom, changes by −0.07% when squeezed and by +0.07% when stretched, so d ln m/d ln V is 0.03.", "The remaining notes are on the crystal's structure and ground state.", "Learned potentials relaxed some other structures of this formula and put them higher, and DFT didn't calculate them, so one may still be lower.", "Spin–orbit coupling takes the ground state's density of states at the Fermi level from 0.66 to 1.00 per eV per atom. So large a change may come from a sharp peak, and is then unreliable."]}, "run_times": {"this_property": ["r²SCAN relaxation in a fixed cell, 7 runs (24 atoms, 160 k-points, spin-polarised): from 1.7 min (1 step) to 4.5 min (4 steps) on 16 vCPUs (AMD EPYC), summing to 22 min."]}}